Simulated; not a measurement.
{"film": "amorphous In–Ga oxide (In:Ga = 1:2)", "defect": "one added H", "method": "Plane-wave PAW DFT in VASP 6.6.1, with the potentials In_d, Ga_d_GW, Zn, O and H, at 450 eV, in a periodic amorphous cell of about 72 metal atoms, made self-consistent at the one k-point (¼, ¼, ¼). Each run begins with a rough one in PBEsol, which in a charged cell gives a BRMIX warning, as it starts from neutral atoms. Every run is a single point at a structure that r²SCAN relaxed in our DFT code, in a cell that a learned potential had quenched. A defect's structure is a minimum from a search about one site. It needn't be the lowest there, nor its charge the stable one. The cell has one defect for about 100 O, and a uniform background cancels any charge. Its O are matched to the perfect film's by the least movement, which also names any vacant site, and a distance from the defect is from the nearest of that site and its H. r²SCAN and LAK are meta-GGAs, and HSE06 is a screened hybrid. A shift is a core electron's binding energy, as XPS sees it, less its element's mean in the perfect cell. An initial-state shift has no hole, and is that of the depth of r²SCAN's 1s level, for the metals too. A shift with the hole comes from the cost in total energy of taking an electron from one atom's O 1s, In 3d, Ga 2p or Zn 2p shell and out of the cell, while the valence electrons relax, without spin, and the atoms and the other core electrons are held. That cost less the 1s level's depth is set against its mean over eight O, or two atoms of that metal, drawn at random from the perfect cell, and the difference is added to the initial-state shift. A defect's cell is aligned with the perfect one on the levels of the half of the atoms that lie furthest from the defect. The atoms described are any hydroxyl's O, the nearest metal to any H on metal and, where electrons are trapped, the nearby metal or pair of metals whose spheres gain most s electrons in r²SCAN. Beside an H, those must also match the metals that hold the electrons in our DFT code. If that leaves no O or no metal, the most changed one is added, which is that within 4 Å whose 1s level the defect moves most, up or down. In, Ga and Zn count as bonded to O within 2.65, 2.35 and 2.5 Å, and to H within 2.45, 2.2 and 2.25, and H to O within 1.3.", "film's_making": "The film is modelled by 8 cubic, periodic and stoichiometric cells of 180 atoms, with no surface and no hydrogen of their own. A learned potential cooled each from a melt, at 10 K/ps from 1,900 to 700 K, at no pressure. r²SCAN relaxed the cells to zero pressure, though a cube keeps a shear stress of about 1 GPa, and aged them: it put a vacancy (neutral, and +2) or a proton at each O, or a hydride beside each metal atom, relaxed, undid that and relaxed again, and kept any form that was over 0.04 eV lower with no O–O or metal–metal bond. A wider search can still find lower ones. A sputtered or ALD film isn't made so, and its structure may differ.", "known_errors": "An initial-state shift can have the wrong sign beside a defect: in our first 450 or so defects, r²SCAN's hole added 0.4 to 1.0 eV at a hydroxyl, and took 0.3 to 1.0 eV from a metal with trapped electrons, 0.2 ± 0.1 from a hydride's metal and 0.1 ± 0.2 from an O beside a vacancy. Beside a charged defect that was alone, with no free carriers, the shifts would be roughly 0.2 eV higher for each positive charge and lower for each negative one, which can be 100% of them, and that isn't added. The few drawn atoms leave the zero of the shifts with a hole unsure by about 0.04 eV, or 8% of a shift of 0.5 eV. In five defects' cells, a cutoff of 600 eV or four k-points moved r²SCAN's shifts by at most 0.01 eV, or 2% of their mean size. Between gases, such shifts were within about 5% of those of PySCF with all electrons, though each metal had only two or three gases. No larger cell was tried, and no second code has repeated a film.", "lab_check": "Against hydroxyls' measured O 1s shifts in eight crystalline hydroxides and oxyhydroxides, r²SCAN's were 14% (0.16 eV) off on average, mostly too small, which passes our bar of 25%. LAK's and HSE06's were 12% off. In amorphous InGaZnO₄, ZnGa₂O₄ and ZnAl₂O₄, seven separations of O 1s from a metal's line, less the same in that metal's own oxide, were 92% (0.23 eV) off in r²SCAN, which misses that bar, though the sources themselves scatter by 0.1 to 0.3 eV. The shifts of metal–metal bonds in GaSe and InSe had the right sign and were 33% too small, but are too few for a test. No shift at a vacancy or a hydride was checked.", "series": "XPS shifts: added H atoms in amorphous In–Ga oxide (In:Ga = 1:2)", "cell": {"name": "cell 4, site 120", "atoms_with_no_defect": "In24 Ga48 O108", "side_Å": 13.1, "film's_density_g/cm³": 5.82}, "charge": "+1", "hydrogen_is": "a hydroxyl", "atoms_within_4_Å_of_the_defect_or_described_below,_by_their_numbers_in_this_cell,_xyz_in_Å": "H 180: 0.00 0.00 0.00; O 103: -0.19 0.95 -0.18; O 149: 0.15 -1.78 -0.23; Ga 63: -0.09 1.85 -1.83; Ga 39: 0.16 2.47 0.92; Ga 51: 1.33 -1.71 -1.69; O 77: 1.23 1.47 2.21; O 120: 2.92 0.59 -0.07; Ga 71: 0.48 -2.71 1.41; O 84: -2.46 -0.94 -1.72; O 92: 1.73 -0.17 -2.72; In 16: -1.48 -2.67 -1.33; O 98: -0.94 -2.00 2.53; O 163: 2.27 -2.11 1.35; O 140: -0.68 0.92 -3.23; O 174: -0.47 3.35 -0.84; Ga 37: 2.82 1.10 -1.89; O 153: 1.65 2.49 -2.17; O 100: -3.50 0.20 1.15; Ga 32: 2.92 1.88 1.30; Ga 38: -3.66 0.03 -0.68; O 85: 0.17 -2.72 -2.72; O 154: -1.22 3.21 1.83; O 169: 1.84 3.38 0.64; Ga 48: 3.74 -1.19 0.34; O 152: 3.12 -2.02 -1.35; In 13: -2.98 -1.62 2.06; O 90: -3.24 1.35 -1.89", "about_this_form": ["A wider search in r²SCAN has since found a lower form at this site and charge.", "The film doesn't go back once this defect is undone, so its changes include a lasting rearrangement."], "atoms": [{"line": "O 1s of atom 103", "is": "a hydroxyl's O", "neighbours_(and_how_many_O_each_metal_has)": "Ga at 1.88 Å (4 O), Ga at 1.91 Å (5 O); H at 0.984 Å", "from_the_defect_Å": 0.98, "in_the_perfect_film": "Ga at 1.88 Å (5 O), Ga at 1.90 Å (4 O), Ga at 1.92 Å (4 O)", "moved_from_there_Å": 0.4, "initial-state_shift_in_r²SCAN_eV": 0.79, "of_which_the_change_from_the_perfect_film_eV": 0.75, "shift_with_the_hole_eV": {"r²SCAN": 1.62, "LAK": 1.73, "HSE06": 1.64}}, {"line": "In 3d of atom 16", "is": "the most changed metal within 4 Å", "neighbours": "O at 2.03, 2.14, 2.16, 2.16, 2.20 and 2.34 Å; nearest metal Ga at 2.99 Å", "from_the_defect_Å": 3.33, "in_the_perfect_film": "O at 2.03, 2.12, 2.14, 2.17, 2.20 and 2.30 Å; nearest metal Ga at 2.96 Å", "moved_from_there_Å": 0.04, "initial-state_shift_in_r²SCAN_eV": -0.27, "of_which_the_change_from_the_perfect_film_eV": 0.31, "shift_with_the_hole_eV": {"r²SCAN": -0.22, "LAK": -0.22, "HSE06": -0.23}}], "other_atoms_within_4_Å": {"columns": "the atom (and its neighbours), its distance from the defect in Å, its initial-state shift in r²SCAN, and the change in that from the perfect film, in eV", "rows": ["O 149 (InGa2) 1.80 0.23 0.53", "Ga 63 (4 O) 2.60 0.39 0.24", "Ga 39 (5 O) 2.64 0.17 0.07", "Ga 51 (4 O) 2.75 0.32 0.23", "O 77 (Ga3) 2.92 0.08 -0.02", "O 120 (Ga3) 2.98 0.38 0.09", "Ga 71 (5 O) 3.10 0.20 0.17", "O 84 (InGa2) 3.14 -0.60 0.26", "O 92 (Ga3) 3.23 0.49 0.17", "O 98 (In2Ga) 3.36 0.00 0.13", "O 163 (Ga3) 3.39 -0.19 0.08", "O 140 (Ga3) 3.43 0.46 0.51", "O 174 (In2Ga2) 3.49 0.10 0.30", "Ga 37 (4 O) 3.56 0.32 0.17", "O 153 (InGa2) 3.69 0.29 0.14", "O 100 (In2Ga) 3.69 0.23 -0.01", "Ga 32 (5 O, was 4 O) 3.71 0.23 0.03", "Ga 38 (4 O) 3.72 0.04 0.30", "O 85 (InGa2) 3.85 -0.08 0.25", "O 154 (InGa2) 3.89 0.22 0.00", "O 169 (In2Ga2) 3.90 0.31 0.07", "Ga 48 (6 O) 3.94 0.18 0.11", "O 152 (Ga3) 3.95 0.33 0.12", "In 13 (5 O) 3.97 0.27 0.13", "O 90 (InGa2) 3.98 -0.56 0.11"]}, "initial-state_shifts_in_r²SCAN_of_the_cell's_107_O_other_than_a_hydroxyl's": {"mean_change_from_the_perfect_film_of_the_16_within_4_Å_eV": 0.17, "greatest_eV": {"here": 0.84, "at_the_same_sites_in_the_perfect_film": 0.87}, "number_over_+0.8_eV": {"here": 3, "at_the_same_sites_in_the_perfect_film": 2}}, "rough_addition_to_the_shifts_beside_the_defect_if_it_were_alone,_with_no_background_or_free_carriers,_as_a_point_charge_in_the_film's_calculated_static_permittivity_eV": 0.2, "mean_seconds_for_one_hole_on_16_vCPUs,_with_the_last_two_starting_from_r²SCAN's_orbitals": {"the start in PBEsol": 218, "r²SCAN": 348, "LAK": 478, "HSE06": 2262}, "run_times": ["r²SCAN ground state, with core levels and field gradients, in VASP, 2 runs (180 to 181 atoms): 458 to 738 s each on 16 vCPUs (AMD EPYC).", "single points with a core hole in r²SCAN, then LAK, then HSE06, in VASP, 2 runs (181 atoms): 3,183 to 3,434 s each on 16 vCPUs (Intel Xeon).", "LAK ground state, with core levels and field gradients, in VASP (181 atoms): 1,015 s on 16 vCPUs (AMD EPYC).", "HSE06 ground state, with core levels and field gradients, in VASP (181 atoms): 2,880 s on 16 vCPUs (AMD EPYC)."]}